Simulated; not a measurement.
{"formula": "GdPd", "space_group": "Cmcm", "property": "plasma frequency and Fermi velocity", "method": {"name": "r²SCAN", "program": "The DFT code and BoltzTraP2 26.3.1", "known_error": "In our tests on 28 metals, its plasma frequencies missed the measured ones by 13% in the median and were mostly too high, most of all in the magnets Fe and FeSn, at 1.7 and 2.6 times the measured."}, "notes": ["BoltzTraP2 interpolated the bands from 392 irreducible k-points. The sums over the Fermi surface are at 300 K, without spin–orbit coupling. The plasma frequency is Drude's, unscreened. All electrons are taken to have one mean free path λ, which isn't calculated. Correlations that make electrons heavier are left out.", "These are the figures of the magnetic order that is given, and can change much with that order.", "The remaining notes are on the crystal's structure and ground state.", "r²SCAN can choose the wrong magnetic order in a metal."], "caution": "The crystal's structure or ground state is in some doubt; see the notes after the results.", "values": {"plasma_frequency_eV": 4.39, "rms_fermi_velocity_1e5_m_per_s": 5.01, "resistivity_times_mean_free_path_1e-16_ohm_m2": 13.8, "lowest_plasma_frequency_eV": 3.61, "highest_plasma_frequency_eV": 5.09, "resistivity_times_mean_free_path_along_best_axis_1e-16_ohm_m2": 10.5, "resistivity_times_mean_free_path_along_worst_axis_1e-16_ohm_m2": 20.8, "spin_polarisation_of_current_percent": -8}, "structure": {"cell": {"a": 3.781, "b": 10.667, "c": 4.533}, "sites": [["Gd", "4c", 0, 0.1375, 0.25], ["Pd", "4c", 0, 0.4145, 0.25]], "relaxed_in": "r²SCAN", "starting_structure": "a measured one from the Crystallography Open Database"}, "ground_state": {"method": "r²SCAN", "program": "dft", "energy_above_hull_meV_per_atom": 0, "magnetic_order": "ferromagnetic", "kind_of_order_is_decided_in_this_method": false}, "notes_on_the_results": {"notes": ["The plasma frequency is 5.09 eV along c, 4.35 along a and 3.61 along b, with a root mean square of 4.39.", "The resistivity times λ is 10.5 × 10⁻¹⁶ Ω m² along c, 13.4 along a and 20.8 along b, with a harmonic mean of 13.8.", "The mean plasma frequency is 2.97 eV for the majority spin and 3.23 eV for the minority spin, which add in squares. In these sums the two spins have 0.34 and 0.33 states per eV and atom, with root-mean-square velocities of 4.75 and 5.26 × 10⁵ m/s. With one relaxation time, the current's spin polarisation is 8%, in favour of the minority spin.", "The remaining notes are on the crystal's structure and ground state.", "The magnetic order is undecided, since the lowest states are too close to rank with confidence."]}, "run_times": {"this_property": ["r²SCAN single point with band energies, 3 runs (4 atoms, 2,560 k-points, spin-polarised): from 20 s (bands at 136 k-points) to 25 s (bands at 320 k-points) on 16 vCPUs (AMD EPYC), summing to 67 s.", "BoltzTraP2, band interpolation and Boltzmann transport, 2 runs (4 atoms, 6 bands): 7 s (392 irreducible k-points) and 10 s (136 irreducible k-points) on 4 vCPUs (Intel Xeon).", "Together these used 19 vCPU-minutes."]}}